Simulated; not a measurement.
{"formula": "La2CuScTe5", "space_group": "Cmc2_1", "property": "orbital make-up of the electronic states", "method": {"name": "r²SCAN+rVV10, with Löwdin's projections of the states", "program": "our DFT code", "known_error": "In our tests on 61 crystals, our DFT code and VASP agreed within 0.05 eV on a centre and 1 point on a share nine times in ten, but another choice of orbitals often changes a share by 10 to 60% of itself, and typically moves a centre by 0.1 eV, or by 0.3 for an early metal's d and 0.7 for a metal's p."}, "notes": ["Our DFT code projects the states on free atoms' orbitals, made orthogonal by Löwdin's method, and our own script averages over energy, so counts and shares are approximate.", "A shell's centre is the mean energy of the middle 80% of its filled states, over all its element's atoms, and its marks are the means around their 10% and 90% points. Its count includes its share of the bonds, so a formally empty shell has one too.", "Energies are from the valence-band top, and states are counted down to −12 eV, or −17 for La 5d, Sc 3d, Te 5s and Te 5p. A shell may have gaps between its marks, so its centre is a mean and needn't be a level. Weight in a distant band can pull a mark far out, and the centre too.", "The shares of the highest filled and the lowest empty state are means over any states that are degenerate with them. Those within 0.3 eV can differ, since a flatter band nearby can outweigh that state.", "The rest of the states lies in shells that aren't named, such as most elements' outer s, or in no orbital, as between the atoms. Most metals' empty p shells aren't projected on, so their neighbours' counts and shares take in part of that weight.", "The d shells of La and Sc are wide enough to take in part of the neighbours' states, so their weight in the filled states can be too high.", "The f shell of La is empty in the free atom, so its count is mixed in from other states, and its weight in the filled states depends much on the projection.", "r²SCAN puts the empty f levels of La too low, so their share of the lowest empty states can be too high.", "These states are calculated without spin–orbit coupling, which would split Te 5p.", "The remaining notes are on the crystal's structure and ground state.", "r²SCAN+rVV10 puts Cu's and Ag's filled d levels too high, so such a compound's gap is typically 0.6 to 1.1 eV too narrow, and can close."], "caution": "The crystal's structure or ground state is in some doubt; see the notes after the results.", "values": {"filled_shells": {"La 5d": {"electrons_per_atom": 1.9, "centre_eV": null, "lower_mark_eV": null, "upper_mark_eV": -1.3}, "La 4f": {"electrons_per_atom": 0.2, "centre_eV": -1.91, "lower_mark_eV": -4.6, "upper_mark_eV": -0.6}, "Cu 3d": {"electrons_per_atom": 9.8, "centre_eV": -2.48, "lower_mark_eV": -3.6, "upper_mark_eV": -1.2}, "Sc 3d": {"electrons_per_atom": 1.8, "centre_eV": -2.52, "lower_mark_eV": null, "upper_mark_eV": -0.8}, "Te 5s": {"electrons_per_atom": 1.7, "centre_eV": -11.19, "lower_mark_eV": -11.8, "upper_mark_eV": -9.8}, "Te 5p": {"electrons_per_atom": 4.5, "centre_eV": -2.82, "lower_mark_eV": -4.5, "upper_mark_eV": -1.1}}, "shares_within_0.3_eV_of_the_valence_band_top_percent": {"Te 5p": 59, "Cu 3d": 16, "Sc 3d": 9, "La 5d": 9, "La 4f": 3, "the rest": 4}, "shares_within_0.3_eV_of_the_conduction_band_bottom_percent": {"Sc 3d": 37, "La 5d": 22, "Te 5p": 19, "La 4f": 10, "Cu 3d": 4, "Te 5s": 1, "the rest": 7}, "shares_of_the_highest_filled_state_percent": {"Te 5p": 65, "Cu 3d": 18, "Sc 3d": 10, "La 4f": 2, "La 5d": 2, "the rest": 2}, "shares_of_the_lowest_empty_state_percent": {"Sc 3d": 45, "La 5d": 24, "Te 5p": 12, "La 4f": 9, "Cu 3d": 2, "Te 5s": 1, "the rest": 8}}, "structure": {"cell": {"a": 4.311, "b": 18.846, "c": 12.849}, "sites": [["La", "4a", 0, 0.1113, 0], ["La", "4a", 0, 0.1251, 0.3807], ["Cu", "4a", 0, 0.4266, 0.2355], ["Sc", "4a", 0, 0.1895, 0.678], ["Te", "4a", 0, 0.0445, 0.6333], ["Te", "4a", 0, 0.288, 0.0255], ["Te", "4a", 0, 0.3064, 0.3366], ["Te", "4a", 0, 0.3497, 0.6874], ["Te", "4a", 0, 0.5, 0.4057]], "relaxed_in": "r²SCAN+rVV10", "starting_structure": "a calculated one from the Alexandria database"}, "ground_state": {"method": "r²SCAN+rVV10", "program": "our DFT code", "energy_above_hull_meV_per_atom": 2, "magnetic_order": "none"}, "notes_on_the_results": {"notes": ["Part of La 5d lies far down, among the s bands, which pull its lower mark down to −9.5 eV, and can pull its centre too, which comes out at −3.30 eV, so neither is given as a value.", "Part of Sc 3d lies far down, among the s bands, which pull its lower mark down to −7.0 eV, so that isn't given as a value.", "The remaining notes are on the crystal's structure and ground state.", "The ground state's band edges weren't searched for again with spin–orbit coupling, so its gap with that may be too wide."]}, "run_times": {"this_property": ["Our DFT code, r²SCAN+rVV10 single point with density of states (18 atoms, 147 k-points, 845-point k-mesh for the density of states): 3.4 min on 16 vCPUs (AMD EPYC)."]}}